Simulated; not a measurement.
{"formula": "CuGaF5", "space_group": "Immm", "property": "infrared spectrum", "method": {"name": "r²SCAN, from the harmonic vibrations at Γ and the Born charges, with those charges from Berry phases, and with the electronic permittivity in HSE06", "program": "dft", "known_error": "In our tests of r²SCAN on 200 measured infrared and Raman lines of 41 crystals, half of the frequencies were within 1.6% and nine in ten within 7%, soft ones worst, but no intensity was compared with a measurement; none of those tests was on a magnet."}, "notes": ["In our tests HSE06's electronic permittivity was 5% below the measured one in MnO, and 7 to 25% below PBEsol+U's in four oxides.", "By symmetry, the optical modes are 2Ag + B1g + B2g + 2B3g, seen in Raman spectra alone; and 4B1u + 4B2u + 4B3u, seen in infrared spectra alone.", "Only a few kinds of bond are examined in naming a mode's motion, so it may also stretch others.", "The magnetic order has less symmetry than the atoms, and the modes are averaged over its domains, so any splitting that it causes is left out.", "The lines are at their harmonic, transverse frequencies, and a negative one is imaginary. Stability away from Γ wasn't calculated. Intensities are areas, averaged over directions and for a mole of the formula as it's written. A relative one has the largest as 100, and is null where symmetry forbids the line. Brackets give the direction of the field that is absorbed. Only the main shares of the kinetic energy are given.", "The remaining notes are on the crystal's structure and ground state.", "r²SCAN can choose the wrong magnetic order, or give one to a crystal that really has none."], "caution": "The crystal's structure or ground state is in some doubt; see the notes after the results.", "values": {"infrared_active_lines": 12, "strongest_line_cm-1": null, "as_calculated_for_the_unstable_structure": {"strongest_line_cm-1": 614, "its_intensity_km_per_mol": 532, "total_intensity_km_per_mol": 1886, "highest_polar_longitudinal_frequency_cm-1": 731, "lines": [{"frequency_cm-1": -58, "symmetry": "B3g", "relative_intensity": null, "raman_active": true, "kinetic_energy": "F 100%"}, {"frequency_cm-1": 89, "symmetry": "B1g", "relative_intensity": null, "raman_active": true, "kinetic_energy": "F 100%"}, {"frequency_cm-1": 97, "symmetry": "B2u (∥ b)", "relative_intensity": 27, "raman_active": false, "kinetic_energy": "F 50%, Cu 49%"}, {"frequency_cm-1": 113, "symmetry": "B3u (∥ a)", "relative_intensity": 14, "raman_active": false, "kinetic_energy": "Cu 71%, Ga 17%"}, {"frequency_cm-1": 162, "symmetry": "B2u (∥ b)", "relative_intensity": 9, "raman_active": false, "kinetic_energy": "F 89%"}, {"frequency_cm-1": 167, "symmetry": "B2g", "relative_intensity": null, "raman_active": true, "kinetic_energy": "F 100%"}, {"frequency_cm-1": 177, "symmetry": "B1u (∥ c)", "relative_intensity": 2, "raman_active": false, "kinetic_energy": "F 98%"}, {"frequency_cm-1": 190, "symmetry": "B3u (∥ a)", "relative_intensity": 17, "raman_active": false, "kinetic_energy": "F 75%, Ga 25%"}, {"frequency_cm-1": 234, "symmetry": "B1u (∥ c)", "relative_intensity": 38, "raman_active": false, "kinetic_energy": "F 71%, Ga 24%"}, {"frequency_cm-1": 252, "symmetry": "B3u (∥ a)", "relative_intensity": 38, "raman_active": false, "kinetic_energy": "F 84%"}, {"frequency_cm-1": 256, "symmetry": "B2u (∥ b)", "relative_intensity": 5, "raman_active": false, "kinetic_energy": "F 45%, Ga 39%, Cu 16%"}, {"frequency_cm-1": 265, "symmetry": "B3g", "relative_intensity": null, "raman_active": true, "kinetic_energy": "F 100%"}, {"frequency_cm-1": 327, "symmetry": "B1u (∥ c)", "relative_intensity": 4, "raman_active": false, "kinetic_energy": "Cu 49%, Ga 44%"}, {"frequency_cm-1": 465, "symmetry": "Ag", "relative_intensity": null, "raman_active": true, "kinetic_energy": "F 100%", "motion": "stretches Ga–F"}, {"frequency_cm-1": 485, "symmetry": "B2u (∥ b)", "relative_intensity": 57, "raman_active": false, "kinetic_energy": "F 73%, Ga 26%", "motion": "stretches Ga–F"}, {"frequency_cm-1": 614, "symmetry": "B1u (∥ c)", "relative_intensity": 100, "raman_active": false, "kinetic_energy": "F 82%, Cu 16%", "motion": "stretches Cu–F and Ga–F"}, {"frequency_cm-1": 628, "symmetry": "Ag", "relative_intensity": null, "raman_active": true, "kinetic_energy": "F 100%", "motion": "stretches Ga–F and Cu–F"}, {"frequency_cm-1": 668, "symmetry": "B3u (∥ a)", "relative_intensity": 44, "raman_active": false, "kinetic_energy": "F 87%", "motion": "stretches Ga–F"}]}}, "structure": {"cell": {"a": 3.698, "b": 6.223, "c": 7.455}, "sites": [["Cu", "2a", 0, 0, 0], ["Ga", "2c", 0.5, 0.5, 0], ["F", "2d", 0.5, 0, 0.5], ["F", "4h", 0, 0.3009, 0.5], ["F", "4i", 0, 0, 0.2457]], "relaxed_in": "r²SCAN", "starting_structure": "a calculated one from the Alexandria database"}, "ground_state": {"method": "r²SCAN", "program": "dft", "energy_above_hull_meV_per_atom": 62, "magnetic_order": "antiferromagnetic"}, "notes_on_the_results": {"notes": ["No line or strength counts as a value, since the structure is unstable.", "The Born charges, as means over directions and each element's atoms, are 2.23 for Cu, 3.34 for Ga and −1.11 for F. A line's dipole needn't follow from the mean Born charges, since their principal values run from −2.04 to −0.60 for F.", "An imaginary frequency means that in r²SCAN the crystal would distort along that vibration. Moving the atoms along the vibration at 58i cm⁻¹ would lower the space group to C2/m.", "The remaining notes are on the crystal's structure and ground state.", "Without a U, the gap in r²SCAN of a compound with moments on an open d shell can be several times too narrow."]}, "run_times": {"this_property": ["r²SCAN finite-difference Γ-point phonons with their ground state (14 atoms, 144 k-points, spin-polarised): 4.4 min on 16 vCPUs (Intel Xeon).", "r²SCAN single point with Berry-phase polarisation, 15 runs (14 atoms, 245 k-points, spin-polarised): 13 to 56 s each on 16 vCPUs (Intel Xeon), summing to 7.7 min.", "HSE06 single point (14 atoms, 45 k-points, spin-polarised): 26 s on 16 vCPUs (Intel Xeon).", "HSE06 DFPT permittivity and Born charges with their ground state (14 atoms, 45 k-points, further k-points of its own for the field's response, spin-polarised): 5.1 min on 32 vCPUs (Intel Xeon).", "Together these used 6.1 vCPU-hours."]}}